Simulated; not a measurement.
{"formula": "Mg2HgCdSe4", "space_group": "I-42m", "property": "point defect", "of": {"defect": "N on Se's site"}, "method": {"name": "r²SCAN+rVV10 supercell at one k-point, searched from several starting structures in PBEsol, corrected for its size, and set against HSE06's band edges", "program": "VASP 6.6.1, with our DFT code for the band edges and the permittivity, and pydefect 0.10.1 for the correction", "known_error": "Twenty-four acceptors' levels were 0.26 eV from measured ones on average, and mostly too deep; formation energies were 0.5 eV off for Schottky and Frenkel pairs, nearly all in halides, and a like calculation of neutral oxygen vacancies was 0.8 eV off."}, "notes": ["Charges from +3 to −1 were calculated, in a supercell of 48 atoms whose images lie 11.3 Å apart. There, at one mean-value k-point, away from Γ, VASP relaxed 16 defect structures with PBEsol, and then, with r²SCAN+rVV10, the best at each charge that the defect held. A relaxation stops, often at its first step in the second functional, once it is predicted to gain under 4 meV more in the first or 8 meV in the second, and that gain is counted. One that runs out of steps may have up to 50 meV left. The size correction (after Kumagai and Oba) uses a static permittivity of 9.5 to 10.3 by axis.", "Only the nearest neighbours are listed, so longer bonds may be left out.", "The remaining notes are on the crystal's structure and ground state.", "The gap in r²SCAN+rVV10 is typically 20 to 30% too narrow, by our tests.", "With spin–orbit coupling a gap in r²SCAN+rVV10 is usually too narrow, so it needn't be nearer the real one than the gap without."], "caution": "Some of these results are doubtful; see the notes after them.", "values": {"stable_charges": null, "transition_levels": null, "formation_energy_with_fermi_level_at_valence_band_top_eV": null, "formation_energy_with_fermi_level_in_mid_gap_eV": null}, "structure": {"cell": {"a": 6.047, "c": 11.946}, "sites": [["Mg", "4d", 0, 0.5, 0.25], ["Hg", "2a", 0, 0, 0], ["Cd", "2b", 0, 0, 0.5], ["Se", "8i", 0.2481, 0.2481, 0.3686]], "relaxed_in": "r²SCAN+rVV10", "starting_structure": "a calculated one from the Alexandria database"}, "ground_state": {"method": "r²SCAN+rVV10", "program": "our DFT code", "energy_above_hull_meV_per_atom": 26, "magnetic_order": "none"}, "notes_on_the_results": {"notes": ["The band edges are HSE06's, by our DFT code, 2.0 eV apart. Aligned by the mean electrostatic potential, HSE06's valence-band top lies 0.29 eV below r²SCAN+rVV10's, and its conduction-band bottom 0.20 eV above r²SCAN+rVV10's, whose gap is 1.49 eV with the supercell's settings. These values leave out spin–orbit coupling, which narrows the ground state's gap by 0.11 eV. Unless it is said below, a deep level stays put while those edges move, so its depth changes by that edge's shift.", "The defect's levels aren't settled, since at a charge of +3 the whole cell rearranged. Started from the same rearrangement, the perfect supercell gains nothing that matters in PBEsol, so the rearrangement is the defect's own, and reaches too far for this cell.", "The study goes on without counting those runs of the defect, so none of the numbers below is settled. That leaves no calculated state at a charge of +3, though one there may be stable. It may lie far lower, so any formation energy below may be far too high, and any charge beyond those that were calculated is a guess. As the Fermi level rises through the gap, the defect's charge goes from +2 to +1, then −1. (+2/+1) lies 0.12 eV above the valence-band top and 1.87 eV below the conduction-band bottom. (+1/−1) lies 0.30 eV above the valence-band top and 1.68 eV below the conduction-band bottom. It takes more than one electron at once, but there the charge 0 lies 0.01 eV higher with its hole self-trapped (and its self-interaction taken out), so near that a negative U isn't shown. A missing state could only deepen the acceptor level.", "At a charge of −1, it has 2 Mg at 2.02 Å, 1 Cd at 2.19 Å and 1 Hg at 2.20 Å, where Se had 2 Mg at 2.56 Å, 1 Cd at 2.64 Å and 1 Hg at 2.67 Å. At a charge of +1, it has 1 Se at 1.96 Å, 2 Mg at 2.06 Å and 1 Cd at 2.25 Å, where Se had 2 Mg at 2.56 Å, 1 Cd at 2.64 Å and 1 Hg at 2.67 Å (of which 1 Hg is now 4.59 Å away), and lies 1.2 Å off the site, and one Se atom has moved 1.1 Å towards the defect's site. At a charge of +2, with one unpaired electron and 74% of the atoms' spin on one Se and one N, it has 1 Se at 1.85 Å, 2 Mg at 2.09 to 2.12 Å and 1 Cd at 2.31 Å, where Se had 2 Mg at 2.56 Å, 1 Cd at 2.64 Å and 1 Hg at 2.67 Å (of which 1 Hg is now 4.61 Å away), and lies 1.2 Å off the site, and one Se atom has moved 1.3 Å towards the defect's site.", "Formation energy, not settled: 3.43 eV with the Fermi level in mid-gap (3.70 eV at the valence-band top and 2.44 eV at the conduction-band bottom), under the conditions of growth that favour the defect most, with chemical potentials, counted from the elements at 0 K, of −1.03 eV for N and −0.51 eV for Se, in equilibrium with elemental Hg, N₂ gas at 1000 K and 1 bar and solid HgSe from the Materials Project. These energies put the crystal 26 meV per atom above its competing phases of other formulas, which is within the functional's error, so it is taken as level with them, which narrows the chemical potentials' range or fixes them.", "At a charge of 0 the defect can capture an electron from the conduction-band bottom, which frees 1.69 eV. Its luminescence isn't settled, since its levels aren't, so these numbers are only for information. The atoms then move, by 3.6 amu^½ Å in mass-weighted distance, and give 0.40 eV to phonons, so the emission peaks at 1.29 eV. Of that relaxation, 0.12 eV is the correction for the cell's size, mostly for the ions' polarisation beyond it. The motion and its forces are only those within the cell. By the forces that set off that motion, the phonons' mean energy is 33 meV, and so the Huang–Rhys factor is 12. That makes the band 0.27 eV wide at half its height in the cold, and 0.36 eV at 300 K. The two states' parabolas cross 1.0 eV up, which is the classical barrier to capture without light. Any error in HSE06's gap passes into these energies. This capture is at the level (0/−1), 0.30 eV above the valence-band top and 1.69 eV below the conduction-band bottom. That isn't among the levels above, since the state at a charge of 0 misses being stable by 0.01 eV where it comes nearest. In that state the hole traps itself. 38% of its orbital is on one N, with 12% on one Se, 9% on one Hg and 7% on one Cd nearby. The N's 2 bonds to Mg, of 2.02 Å, lengthen by 0.07 Å, its bond to Cd, of 2.19 Å, lengthens by 0.23 Å, and its bond to Hg, of 2.20 Å, shortens by 0.04 Å.", "At a charge of +3 at least one starting structure didn't settle, or rearranged the whole cell, and is left out. That near the valence-band top, and at so high a charge, (+2/+1) may not lie in the gap at all, given the error of the correction for the cell's size.", "These further numbers aren't settled. A state at a charge of +3 isn't counted, since the whole cell rearranged. If it is counted, then by r²SCAN+rVV10's own states, at +3, +2, +1, 0 and −1, without the trapped one, (+3/+1) lies 0.23 eV above the valence-band top."]}, "run_times": {"this_property": ["Our DFT code, r²SCAN single point, 2 runs (8 atoms): 9 s (75 k-points) and 14 s (200 k-points) on 4 vCPUs (AMD EPYC).", "Our DFT code, r²SCAN single point with band energies, 2 runs (8 atoms, 75 k-points): 8 s (bands at 3 k-points) and 26 s (bands at 49 k-points) on 4 vCPUs (AMD EPYC).", "Our DFT code, HSE06 single point with band energies (8 atoms, 75 k-points, bands at 1 k-point): 48 s on 16 vCPUs (AMD EPYC).", "Our DFT code, r²SCAN single point with band energies (8 atoms, 5×5×5 k-mesh, bands at 4 k-points): 7 s on 4 vCPUs (Intel Xeon 6975P-C).", "Our DFT code, r²SCAN DFPT Γ-point phonons, permittivity and Born charges with their ground state (8 atoms, 75 k-points, 7×7×7 k-mesh for the density and further k-points of its own for the field's response): 2.9 min on 4 vCPUs (Intel Xeon Platinum 8488C).", "pydefect, finite-size charge corrections, 26 runs: 2 to 4 s each on 4 vCPUs (AMD EPYC), summing to 64 s.", "Its runs, timed or not, include those on the perfect crystal, and any on an element, but not those behind its hull of competing phases."]}}